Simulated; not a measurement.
{"formula": "YSc2Te", "space_group": "Cmcm", "property": "magnetic moments under pressure", "method": {"name": "r²SCAN+rVV10, from cells of slightly less and more volume with the shape and atoms relaxed, at 0 K", "program": "dft", "known_error": "In our tests of r²SCAN on three strongly magnetic metals, the net moment's fall with pressure was within 12% of the measured one in two of them, but three times too small in YFe₂, and in 29 crystals whose d ln m/d ln V was 1 or more, another meta-GGA found no magnetic order in half, and typically differed by a factor of two in the rest."}, "notes": ["The values leave out spin–orbit coupling."], "caution": "The crystal's structure or ground state is in some doubt; see the notes after the results.", "structure": {"cell": {"a": 3.897, "b": 11.48, "c": 9.067}, "sites": [["Y", "4c", 0, 0.0524, 0.25], ["Sc", "8f", 0, 0.3621, 0.0386], ["Te", "4c", 0, 0.7668, 0.25]], "relaxed_in": "r²SCAN+rVV10", "starting_structure": "a calculated one from the Alexandria database"}, "values": {"log_moment_slope_with_log_volume": -0.69, "hydrostatic_bulk_modulus_GPa": 67.8}, "ground_state": {"method": "r²SCAN+rVV10", "program": "dft", "energy_above_hull_meV_per_atom": 39, "magnetic_order": "ferromagnetic", "kind_of_order_is_decided_in_this_method": false}, "notes_on_the_results": {"notes": ["With 2% less and more volume (steps of 0.02 in ln V), and the shape and atoms relaxed, in the same magnetic order, the pressure changes by +1.41 and −1.30 GPa, which is a bulk modulus of 67.8 GPa. Each 1% of volume changes a by 0.35%, b by 0.32% and c by 0.33%.", "The integral of the spin density's size, which is 0.26 μB per atom, changes by +1.59% when squeezed and by −1.18% when stretched, so d ln m/d ln V is −0.69. The net moment changes by +0.017 and −0.013 μB per formula unit.", "The remaining notes are on the crystal's structure and ground state.", "The magnetic order is undecided, since the lowest states are too close to rank with confidence. DFT often gives a metal weak moments that the real one lacks, so this one's may not be real."]}, "run_times": {"this_property": ["r²SCAN+rVV10 relaxation in a fixed cell, 8 runs (8 atoms, 432 k-points, spin-polarised): from 16 s (2 steps) to 71 s (4 steps) on 16 vCPUs, summing to 5.5 min."]}}